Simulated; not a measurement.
{"what": "The passage of one Ta atom through monolayer 1H-WS₂ with two neighbouring S vacancies in the upper face.", "series": ["Metals through monolayer 1H-WS₂ with two neighbouring S vacancies in the upper face (the metal changes)", "Ta through openings in monolayer 1H-WS₂ (the opening changes)"], "method": "Plane-wave PAW DFT in our DFT code, with a smooth cutoff about 330 eV, Gaussian smearing of 0.01 eV, a dipole correction and a search for lower electronic states at each minimum and top. Structures, and every value that names no other method, are from r²SCAN+rVV10 on Γ alone, at its own lattice constant. The values of HSE06+rVV10, rev-vdW-DF2, RPBE are single points at those structures, and not their own minima or saddles. HSE06's rVV10 has our DFT code's own fitted damping. RPBE has no dispersion. Each value under energies includes the change that r²SCAN+rVV10 gave on a Γ-centred 3×3 k-mesh. The periodic cell is neutral, with one guest, and the sheet free-standing, with no substrate, metal film or field. Energies are static, with no zero-point or thermal terms, and with collinear spin and no spin–orbit coupling.", "search": "The learned potential PET-MAD-S 1.6 proposed the structures: it dropped the atom on up to ten spots of each face (or of one, where they're alike) and put it at 16 random places in the sheet, all within 2.3 Å of the defect's middle, and relaxed 14 ways through, of which 3 had their minima relaxed in DFT. The minima and tops given here were then relaxed in r²SCAN+rVV10, with every atom free and the cell fixed, the tops by a climbing elastic band. The atom was also dropped into the widest channel in r²SCAN+rVV10 itself. The path is the lowest over all those hops, which may be joined through copies by symmetry. Hops that looked far lower than the highest weren't climbed. No path was tried on which the atom stays behind in place of one of the sheet's, so a lower route may exist.", "lab_check": "The barriers are unchecked, as we found no measured one for a metal's passage through a known opening. Against related measurements, mostly on supported sheets or bulk crystals, r²SCAN+rVV10 missed two of our marks. Taking a top under the free atom's energy plus 0.3 eV as passable, it gave 4 of 5 reported outcomes (3 of them inferred with DFT's help), but not the only one that was blocked, Au at bilayer silica. For K on graphene it gave a binding 46% (0.46 eV) stronger, and a height just over 7% lower, than those on graphite, against marks of 25% and 7%. It met our marks on 6 bond lengths in graphene's holes (1.2% off on average; 4 are EXAFS fits of N-doped carbon powders) and on adatoms' sites and magnetism (5 of 6 right, but not Co's site).", "known_errors": "The search can miss a lower path or minimum. A second one, with other random starts and twice the effort, moved 5 of 58 random cases' barriers by over 0.1 eV: one down by 0.4 eV (53%), and four up by 8 to 14%. Another learned potential led DFT to a barrier over 0.1 eV lower in 2 of 27 (by 4 to 5%), and to such a deeper minimum in 1 of 28 (by 7% of its binding). Cells about twice as large moved 10 barriers by 0.05 eV on average (1.5% of their mean, but 45% of the smallest), and their binding energies by up to 7%, though the cases that depend most on the k-mesh weren't among them. In 4 cases VASP, on the same structures, differed by up to 0.02 eV in the barrier (at most 8%) and up to 0.13 eV in the binding energy (29% of that one).", "definitions": "A minimum counts if the guest has pulled none of the sheet's atoms from its place and lies within 3.1 Å of the defect's axis, or else only where no other was found. A landing is the lowest such one that an atom dropped from that side relaxed into, which can lie within the sheet, or at which the proposed paths stopped at over 2.1 Å from the middle on that side, if the way from there has the same top. A barrier is the path's top over that landing, so it leaves out the energy to get away again afterwards. The binding energy is the free atom's and the empty sheet's, less that of the deepest minimum that counts, which needn't lie on the path. A height is over the sheet's middle plane, as that lies about the atom. The solid metal is bcc Ta.", "empty_sheet": {"cell": "W27S52", "unstrained_lattice_constant_A": 3.17, "faces_are_alike": false, "widest_straight_channel_radius_to_the_nuclei_A": 1.66, "cell_moment_muB": {"r²SCAN+rVV10": 0.0, "HSE06+rVV10": 0.0, "rev-vdW-DF2": 0.0, "RPBE": 0.0}, "highest_filled_and_lowest_empty_level_from_the_upper_vacuum_eV": {"r²SCAN+rVV10": [-5.89, -4.6], "HSE06+rVV10": [-6.15, -4.44]}, "about": "This is the lowest form that was found from starts near the plain cut. One whose atoms have hopped to other sites could be lower.", "largest_move_as_the_opening_relaxed_A": 0.27}, "free_atom_moment_muB": {"r²SCAN+rVV10": 3.0, "HSE06+rVV10": 3.0, "rev-vdW-DF2": 3.0, "RPBE": 3.0}, "outcome": "On the way from below the atom meets a trap, out of which it has to climb about 3.2 eV in r²SCAN+rVV10, more than the barrier from that side. The highest hop stays outside the sheet, on one face, so the crossing itself is easier than the barrier. In r²SCAN+rVV10 the cell's moment is 1 μB at the upper landing and 3 at the top, so the barrier assumes that the spin changes freely on the way.", "energies": {"barrier_from_above_eV": {"r²SCAN+rVV10": 4.44, "HSE06+rVV10": 4.65, "rev-vdW-DF2": 4.56, "RPBE": 4.29}, "barrier_from_below_eV": {"r²SCAN+rVV10": 1.09, "HSE06+rVV10": 1.18, "rev-vdW-DF2": 1.34, "RPBE": 1.05}, "binding_energy_eV": {"r²SCAN+rVV10": 6.71, "HSE06+rVV10": 6.78, "rev-vdW-DF2": 6.64, "RPBE": 5.7}, "top_over_the_free_atom_eV": {"r²SCAN+rVV10": -2.27, "HSE06+rVV10": -2.14, "rev-vdW-DF2": -2.08, "RPBE": -1.41}, "deepest_minimum_over_the_solid_metal_eV": {"r²SCAN+rVV10": 1.6}, "top_over_the_solid_metal_eV": {"r²SCAN+rVV10": 6.04}, "deepest_minimum_over_an_adatom_on_the_perfect_sheet_eV": {"r²SCAN+rVV10": -4.36, "HSE06+rVV10": -4.62, "rev-vdW-DF2": -4.4, "RPBE": -4.15}, "top_over_an_adatom_on_the_perfect_sheet_eV": {"r²SCAN+rVV10": 0.09, "HSE06+rVV10": 0.03, "rev-vdW-DF2": 0.16, "RPBE": 0.13}}, "agreement": {"barrier_from_above": "The 4 functionals span 0.36 eV (8% of r²SCAN+rVV10's value), and agree on the sign.", "binding_energy": "The 4 functionals span 1.08 eV (16% of r²SCAN+rVV10's value), and agree on the sign.", "top_over_the_free_atom": "The 4 functionals span 0.86 eV (38% of r²SCAN+rVV10's value), and agree on the sign."}, "rates": {"about": "log₁₀ of the passages a second of an atom at the upper landing, by Arrhenius's law with an assumed, and not calculated, attempt frequency of 10¹³ per second. It leaves out getting away on the far side, and the atom's leaving by easier ways.", "at_100_C": {"r²SCAN+rVV10": -47.0, "HSE06+rVV10": -49.8, "rev-vdW-DF2": -48.6, "RPBE": -44.9, "spread_in_decades": 4.9}, "at_400_C": {"r²SCAN+rVV10": -20.2, "HSE06+rVV10": -21.8, "rev-vdW-DF2": -21.1, "RPBE": -19.1, "spread_in_decades": 2.7}}, "landing_from_above": {"height_A": 1.88, "nearest_neighbours_A": {"W": [2.5, 2.61, 2.79], "S": [2.57, 2.73]}, "guest_hirshfeld_moment_muB": 0.19, "guest_bader_charge_e": 0.92, "largest_move_of_a_sheet_atom_A": 0.18, "cell_moment_muB": {"r²SCAN+rVV10": 1.0, "HSE06+rVV10": 1.0, "rev-vdW-DF2": 1.0, "RPBE": 1.0}, "highest_filled_and_lowest_empty_level_from_the_upper_vacuum_eV": {"r²SCAN+rVV10": [-4.88, -4.38], "HSE06+rVV10": [-5.09, -4.23]}}, "landing_from_below": {"height_A": -2.26, "nearest_neighbours_A": {"S": [2.23, 2.34, 2.34], "W": [2.47]}, "guest_hirshfeld_moment_muB": 0.56, "guest_bader_charge_e": 1.36, "sheet_bonds_opened": ["S–W from 2.38 to 3.53 Å"], "largest_move_of_a_sheet_atom_A": 0.83, "cell_moment_muB": {"r²SCAN+rVV10": 1.0, "HSE06+rVV10": 1.0, "rev-vdW-DF2": 1.0, "RPBE": 1.0}, "highest_filled_and_lowest_empty_level_from_the_upper_vacuum_eV": {"r²SCAN+rVV10": [-5.34, -4.73], "HSE06+rVV10": [-5.57, -4.62]}}, "top_of_the_path": {"height_A": -3.22, "nearest_neighbours_A": {"S": [2.34, 2.53, 2.59]}, "guest_hirshfeld_moment_muB": 2.86, "guest_bader_charge_e": 0.95, "largest_move_of_a_sheet_atom_A": 0.12, "cell_moment_muB": {"r²SCAN+rVV10": 3.0, "HSE06+rVV10": 3.0, "rev-vdW-DF2": 3.0, "RPBE": 3.0}, "highest_filled_and_lowest_empty_level_from_the_upper_vacuum_eV": {"r²SCAN+rVV10": [-5.05, -4.68], "HSE06+rVV10": [-5.21, -4.54]}, "energy_of_bending_the_sheet_alone_eV": 0.27}, "path": {"about": "From above to below, in r²SCAN+rVV10, without the finer mesh. Energies count from the landing from above, and the images' include the smearing's entropy.", "steps": [{"minimum_eV": 0.0, "height_A": 1.88, "nearest_neighbours_A": {"W": [2.5, 2.61, 2.79], "S": [2.57, 2.73]}}, {"hop": "climbed", "top_eV": 3.56, "images_height_A": [1.88, 1.76, 1.24, 0.91, 0.57, 0.35, -0.06, -0.13, -0.22], "images_eV": [0.0, 0.55, 1.86, 3.11, 3.25, 3.56, 2.62, 0.9, 0.53], "images_cell_moment_muB": [1.0, 1.0, 1.0, 1.0, 1.0, 1.0, 1.0, 1.0, 1.0]}, {"minimum_eV": 0.53, "height_A": -0.22, "nearest_neighbours_A": {"S": [2.41, 2.41, 2.43, 2.5], "W": [2.6, 3.02, 3.06, 3.07, 3.12, 3.24, 3.26]}}, {"hop": "climbed", "top_eV": 3.48, "images_height_A": [-0.22, -0.34, -0.47, -1.2, -1.42, -1.45, -1.53], "images_eV": [0.53, 0.36, 0.53, 1.91, 2.95, 3.48, 3.29], "images_cell_moment_muB": [1.0, 1.0, 1.0, 1.0, 1.0, 1.0, 1.0], "its_dips_relaxed": [{"minimum_eV": 0.36, "height_A": -0.33, "nearest_neighbours_A": {"S": [2.39, 2.41, 2.41, 2.49], "W": [2.47, 3.05, 3.14, 3.14, 3.15, 3.16, 3.22]}}]}, {"minimum_eV": 3.29, "height_A": -1.53, "nearest_neighbours_A": {"S": [2.28, 2.38, 2.51, 2.64], "W": [2.47, 2.65, 3.02, 3.4]}}, {"hop": "climbed", "top_eV": 4.18, "images_height_A": [-1.53, -1.81, -2.01, -2.6, -2.67], "images_eV": [3.29, 2.22, 3.27, 4.18, 4.02], "images_cell_moment_muB": [1.0, 1.0, 1.0, 3.0, 3.0], "its_dips_relaxed": [{"minimum_eV": 1.82, "height_A": -2.14, "nearest_neighbours_A": {"S": [2.18, 2.51, 2.56], "W": [2.65, 2.7, 3.15, 3.5]}}]}, {"minimum_eV": 4.02, "height_A": -2.67, "nearest_neighbours_A": {"S": [2.26, 2.26, 2.31], "W": [3.11, 3.12, 3.21]}}, {"hop": "climbed", "top_eV": 4.43, "images_height_A": [-2.67, -3.22, -3.36, -2.77, -2.26], "images_eV": [4.02, 4.43, 4.23, 3.95, 3.33], "images_cell_moment_muB": [3.0, 3.0, 3.0, 3.0, 1.0]}, {"minimum_eV": 3.33, "height_A": -2.26, "nearest_neighbours_A": {"S": [2.23, 2.34, 2.34], "W": [2.47]}}], "crosses_this_far_from_the_axis_A": 1.1, "higher_paths_tops_eV": [4.69]}, "structures": {"about": "Cartesian positions in Å, from r²SCAN+rVV10, of the guest and of 24 of the sheet's atoms about its way.", "cell": [[14.265, 8.236, 0.0], [-14.265, 8.236, 0.0], [0.0, 0.0, 17.0]], "empty": ["W 2.26 -0.50 -0.12", "S 3.82 -1.36 1.51", "S 3.96 -1.36 -1.60", "S -3.84 1.38 1.53", "S -3.96 1.39 -1.59", "W -0.72 -0.42 -0.20", "S 0.77 -1.39 -1.75", "W -2.30 2.25 -0.09", "S -0.82 1.36 -1.75", "W 0.70 2.21 -0.12", "S 2.15 1.24 1.50", "S 2.37 1.37 -1.62", "S 0.73 3.99 1.51", "S 0.80 4.10 -1.60", "W 3.91 2.26 0.03", "W -2.32 -3.15 -0.02", "S -0.73 -4.01 1.53", "S -0.77 -4.12 -1.59", "W 0.80 -3.12 -0.10", "S 2.33 -4.03 1.52", "S 2.36 -4.13 -1.60", "W -3.89 -0.43 -0.02", "S -2.17 -1.25 1.49", "S -2.35 -1.36 -1.65"], "landing_from_above": ["Ta 0.61 -0.97 1.65", "W 2.34 -0.47 -0.23", "S 3.83 -1.38 1.47", "S 4.04 -1.42 -1.66", "S -3.81 1.40 1.49", "S -3.99 1.37 -1.63", "W -0.73 -0.41 -0.38", "S 0.83 -1.41 -1.85", "W -2.33 2.31 -0.17", "S -0.81 1.47 -1.84", "W 0.67 2.21 -0.12", "S 2.04 1.17 1.57", "S 2.35 1.45 -1.65", "S 0.70 3.99 1.52", "S 0.80 4.13 -1.58", "W 3.89 2.23 0.05", "W -2.34 -3.16 -0.03", "S -0.72 -3.99 1.55", "S -0.80 -4.13 -1.58", "W 0.82 -3.12 -0.10", "S 2.36 -4.04 1.52", "S 2.41 -4.16 -1.61", "W -3.88 -0.43 -0.03", "S -2.09 -1.24 1.47", "S -2.46 -1.42 -1.71"], "landing_from_below": ["Ta -1.04 -0.60 -2.55", "W 2.36 -0.53 -0.11", "S 3.85 -1.40 1.56", "S 4.05 -1.36 -1.58", "S -3.82 1.34 1.44", "S -4.02 1.42 -1.67", "W -0.37 -0.21 -0.21", "S 1.02 -1.47 -1.84", "W -2.35 2.32 -0.19", "S -0.77 1.61 -1.84", "W 0.72 2.31 -0.11", "S 2.12 1.22 1.52", "S 2.42 1.40 -1.59", "S 0.72 4.03 1.56", "S 0.85 4.19 -1.59", "W 3.91 2.26 0.10", "W -2.35 -3.21 -0.16", "S -0.74 -3.98 1.44", "S -0.78 -4.19 -1.67", "W 0.84 -3.19 -0.19", "S 2.31 -4.03 1.51", "S 2.43 -4.20 -1.63", "W -3.96 -0.43 -0.16", "S -2.09 -1.21 1.16", "S -2.94 -1.69 -2.12"], "top_of_the_path": ["Ta 0.85 0.20 -3.35", "W 2.27 -0.41 -0.18", "S 3.79 -1.32 1.47", "S 3.96 -1.35 -1.63", "S -3.83 1.37 1.53", "S -3.96 1.38 -1.59", "W -0.78 -0.46 -0.16", "S 0.74 -1.44 -1.68", "W -2.30 2.22 -0.10", "S -0.76 1.35 -1.76", "W 0.76 2.25 -0.15", "S 2.20 1.29 1.49", "S 2.41 1.45 -1.70", "S 0.74 4.00 1.51", "S 0.81 4.15 -1.61", "W 3.94 2.29 0.02", "W -2.34 -3.17 -0.01", "S -0.75 -4.04 1.55", "S -0.81 -4.17 -1.59", "W 0.75 -3.19 -0.11", "S 2.32 -4.03 1.51", "S 2.37 -4.16 -1.61", "W -3.90 -0.44 -0.01", "S -2.19 -1.28 1.53", "S -2.36 -1.37 -1.64"]}, "run_times": ["relaxation with r²SCAN+rVV10 in our DFT code (3 atoms): 5 s on 8 vCPUs (AMD EPYC).", "starting structures, relaxed by the learned potential PET-MAD-S 1.6 (79 atoms): 59 s on 4 vCPUs (AMD EPYC).", "r²SCAN+rVV10 relaxations in our DFT code, with searches for lower electronic states, 32 runs (79 to 80 atoms): 67 to 1,390 s each on 16 vCPUs (AMD EPYC, Intel Xeon, Intel Xeon 6975P-C).", "a search for resting places and paths, by the learned potential PET-MAD-S 1.6 (80 atoms): 1,732 s on 8 vCPUs (AMD EPYC).", "r²SCAN+rVV10 climbing elastic band in our DFT code, with a search for lower electronic states at its top, 7 runs (80 atoms): 691 to 2,908 s each on 16 vCPUs (AMD EPYC, Intel Xeon).", "single points in our DFT code, with searches for lower electronic states, by r²SCAN+rVV10, rev-vdW-DF2, RPBE, 5 runs (1 to 80 atoms): 50 to 597 s each on 16 vCPUs (AMD EPYC, Intel Xeon).", "HSE06+rVV10 single point in our DFT code, started from r²SCAN+rVV10's, with searches for lower electronic states, 3 runs (80 atoms): 23 to 36 s each on one H100.", "single points in our DFT code, with searches for lower electronic states, by r²SCAN+rVV10 (79 atoms): 199 s on 16 vCPUs (Intel Xeon).", "HSE06+rVV10 single point in our DFT code, started from r²SCAN+rVV10's, with searches for lower electronic states, 2 runs (1 to 79 atoms): 14 to 23 s each on one H200.", "r²SCAN+rVV10 relaxation of the solid metal in our DFT code (1 atoms): 18 s on 8 vCPUs (AMD EPYC)."]}